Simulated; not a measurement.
{"formula": "KNa2CeBr6", "space_group": "R3", "property": "magnetic ground state among collinear orders", "method": {"name": "r²SCAN+U (U = 1 eV on Ce)", "program": "dft", "known_error": "On oxides and halides of Ce and uranium we have tested it on only two measured magnets, which are too few to give its error."}, "notes": ["The moments are spins alone, and a site's is that within a sphere whose radius is about 0.4 of its atom's shortest bond.", "The electrons with a U may settle in several states, and this is the lowest that a search found in this cell. The moment on Ce is the spin alone, without the orbital moment, which opposes the spin and is usually larger.", "In our tests on UO₂, CeO₂ and CeF₃, the gap in r²SCAN+U was about 1 to 3 eV too narrow (against the measured gaps in Chen and Kaltsoyannis, J. Phys. Chem. C 126, 11426, 2022; Lukens et al., Chemical Science, 2023; and Itoh et al., Journal of Luminescence, 2009)."], "caution": "Some of these results are doubtful; see the notes after them.", "structure": {"cell": {"a": 7.601, "c": 20.643}, "sites": [["K", "3a", 0, 0, 0], ["Na", "3a", 0, 0, 0.1985], ["Na", "3a", 0, 0, 0.7088], ["Ce", "3a", 0, 0, 0.5145], ["Br", "9b", 0.0094, 0.3466, 0.778], ["Br", "9b", 0.066, 0.7126, 0.2736]], "relaxed_in": "r²SCAN+U (U = 1 eV on Ce)", "starting_structure": "a calculated one from the Alexandria database"}, "values": {"magnetic_order": "ferromagnetic", "kind_of_order_is_decided_in_this_method": false, "net_moment_μB_per_formula_unit": 1.0, "magnetisation_T": 0.034, "site_moments_μB": {"Ce": 1.01}}, "ground_state": {"method": "r²SCAN+U", "program": "dft", "energy_above_hull_meV_per_atom": 28}, "notes_on_the_results": {"notes": ["The magnetic order is undecided, since the lowest states are too close to rank with confidence. One of them has opposed spins and no net moment, and the values are for another. The spins lie 7.6 Å or more apart and hardly couple, so they would be paramagnetic at all but the lowest temperatures.", "This is the lowest state found from eight collinear starts. With the full k-points, and relaxed only where that promised a gain, the best other state, in which the share of Ce–Ce pairs that are opposed is 2/3 at 7.60 Å and half at 8.16 Å, lies within 0.1 meV per Ce of it."]}}